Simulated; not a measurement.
{"formula": "C13H10N2O4", "space_group": "P-1", "property": "band gap under pressure", "method": {"name": "r²SCAN+rVV10, from cells of slightly less and more volume with the shape and atoms relaxed, at 0 K", "program": "dft", "known_error": "In our tests of r²SCAN on nine mostly stiff crystals without moments, the gap's dE/d ln V was on average 1.0 eV from the measured one and its dE/dP 7 meV per GPa, though a soft crystal's error per GPa can be many times that."}, "notes": ["Its molecules, chains or layers are only weakly bound to one another, so the modulus, and any slope per GPa, is rough.", "The remaining notes are on the crystal's structure and ground state.", "In a crystal of molecules, the gap in r²SCAN+rVV10 was typically 35 to 45% narrower than by G₀W₀ in our tests."], "values": {"gap_slope_with_pressure_meV_per_GPa": -184, "gap_slope_with_log_volume_eV": 2.34, "least_direct_gap_slope_with_log_volume_eV": 2.18, "hydrostatic_bulk_modulus_GPa": 12.7}, "structure": {"cell": {"a": 7.515, "b": 8.141, "c": 9.144, "alpha": 102.4, "beta": 92.67, "gamma": 96.05}, "sites": [["C", "2i", 0.0079, 0.3807, 0.1311], ["C", "2i", 0.0741, 0.7452, 0.9878], ["C", "2i", 0.0955, 0.5151, 0.7783], ["C", "2i", 0.2425, 0.0076, 0.5539], ["C", "2i", 0.2468, 0.8496, 0.5858], ["C", "2i", 0.2614, 0.7736, 0.0194], ["C", "2i", 0.2831, 0.0324, 0.4125], ["C", "2i", 0.2803, 0.5359, 0.8094], ["C", "2i", 0.2888, 0.7164, 0.4747], ["C", "2i", 0.3237, 0.9008, 0.2973], ["C", "2i", 0.3246, 0.7427, 0.3335], ["C", "2i", 0.361, 0.9144, 0.1391], ["C", "2i", 0.3607, 0.6625, 0.9279], ["H", "2i", 0.0331, 0.4192, 0.6838], ["H", "2i", 0.152, 0.3921, 0.152], ["H", "2i", 0.2102, 0.1133, 0.6381], ["H", "2i", 0.2166, 0.8313, 0.6961], ["H", "2i", 0.2906, 0.5909, 0.4967], ["H", "2i", 0.3316, 0.0357, 0.1191], ["H", "2i", 0.3523, 0.6369, 0.2464], ["H", "2i", 0.3626, 0.4544, 0.7392], ["H", "2i", 0.5048, 0.9097, 0.1274], ["H", "2i", 0.5052, 0.6791, 0.9493], ["O", "2i", 0.0172, 0.982, 0.1621], ["O", "2i", 0.1808, 0.2942, 0.4697], ["O", "2i", 0.2075, 0.2017, 0.9366], ["O", "2i", 0.3689, 0.2537, 0.2976], ["N", "2i", 0.046, 0.1516, 0.9233], ["N", "2i", 0.2767, 0.2042, 0.3908]], "relaxed_in": "r²SCAN+rVV10", "starting_structure": "a measured one from the Crystallography Open Database"}, "ground_state": {"method": "r²SCAN+rVV10", "program": "dft", "energy_above_hull_meV_per_atom": 443, "band_gap_eV": 2.42, "magnetic_order": "none"}, "notes_on_the_results": {"notes": ["With 2% less and more volume (steps of 0.02 in ln V), and the shape and atoms relaxed, the pressure changes by +0.28 and −0.23 GPa, which is a bulk modulus of 12.7 GPa. Each 1% of volume changes a by 0.25%, b by 0.43% and c by 0.32%, and the angles too.", "The r²SCAN+rVV10 gap changes by −47 meV when squeezed and by +46 meV when stretched, so dE/d ln V is 2.34 eV and dE/dP is −183.7 meV per GPa.", "The least direct gap changes by −44 meV when squeezed and by +43 meV when stretched, so its dE/d ln V is 2.18 eV and its dE/dP is −171.0 meV per GPa.", "The remaining notes are on the crystal's structure and ground state.", "Its volume ends 7% smaller than in the measured structure from which it began. The calculation leaves out thermal and zero-point expansion."]}, "run_times": {"this_property": ["r²SCAN+rVV10 relaxation in a fixed cell, 11 runs (58 atoms, 75 k-points): from 35 s (8 steps) to 3.0 min (9 steps) on 16 vCPUs, summing to 16 min.", "r²SCAN+rVV10 single point with band energies, 3 runs (58 atoms, 18 k-points): from 24 s (bands at 55 k-points) to 29 s (bands at 58 k-points) on 16 vCPUs (Intel Xeon), summing to 79 s.", "Together these used 4.6 vCPU-hours."]}}